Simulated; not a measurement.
{"subject": "A step of wet etching: the Si–N bond of Si(NHSiH₃)₃–NH₂, attacked in water by OH⁻ with N(CH₃)₄⁺, with 3 further water molecules", "context": "The cluster is a free molecule that stands for one site of silicon nitride, with no lattice to hold it. The etchant is met in concentrated TMAH. Clusters and etchants are crossed systematically, so this needn't be a workable etch, and one step's rate isn't a film's etch rate.", "cluster_smiles": "[SiH3]N[Si:1](N[SiH3])(N[SiH3])[NH2:2]", "etchant_smiles": "[OH-:3].C[N+](C)(C)C", "numbered_atoms": "1 is the centre, 2 leaves it, and 3 or an atom like it attacks. Protons on N, O, S and halogens are free to move, so the names are of the starting forms.", "total_charge": 0, "method": {"search": "A learned potential (OrbMol-v2), with a correction for the solvent that we fitted to DFT, searched at random for the complexes, intermediates and saddles, with protons passing directly or by way of the other molecules. It kept only paths on which the named etchant breaks the named bond, though a water may bind the centre too, and which leave the cluster's other bonds whole. So an attack by another of the molecules, on another bond or on a capping group may be faster. Most of that search ran on a quicker network that we taught to copy the potential, which then refined the lowest. All structures are closed shells, so no path by way of radicals, or of the solid's own electrons and holes, was searched.", "structures_and_vibrations": "B3LYP-D4 in PySCF, in a C-PCM continuum of water with SMD's radii (but at least 2 Å for metals), then converged the lowest candidates, followed each saddle downhill to both its ends by relaxations in short steps, and gave the vibrations, by differences of its forces. Its basis is def2-SVP on H to F, and def2-TZVP on heavier atoms without the main groups' f functions, with diffuse functions on N, chalcogens and halogens. Every structure, vibration and energy here is from DFT or beyond. ", "energies": "Final energies are single points by PySCF, in the def2-TZVPD basis with density fitting, in SMD's continuum of water at 25 °C, with SMD18's radii for Br and I and at least 2 Å for each metal. Elements past Kr have def2's scalar-relativistic core potentials, and there is no other relativity, no spin–orbit coupling and no counterpoise correction. The second continuum is C-PCM, with 1.2 times the van der Waals radii (1.32 Å for H, and at least 2.4 Å for metals) and no surface tensions. The values in a vacuum are on the same structures. There most ions with two or more negative charges don't bind their last electrons, which only the basis holds in. CCSD(T) is a composite estimate of its basis limit in a vacuum, with ωB97M-V's solvation energy added: Hartree–Fock in quadruple zeta, MP2's correlation extrapolated from triple and quadruple zeta (both by PySCF), and Psi4's DLPNO-CCSD(T) less its local MP2 in triple zeta, with its normal cut-offs, but for a tight one on pairs and looser ones on triples. The bases are jun-cc-pV(n+d)Z for H, B to F and Al to Cl, cc-pwCVnZ for the d block, and aug-cc-pwCVnZ less its highest diffuse shell for the heavier p block, with core potentials from Cu on. The d block's outer cores and the heavier p block's d shells are correlated, and other cores are frozen. On 14 small reactions of ours, the local approximation was 0.014 eV (0.6% of their mean size) from canonical CCSD(T) on average, and at most 0.04 eV (3%), and bound every complex a little too weakly.", "charges_and_bond_orders": "Charges, Wiberg's bond orders (both in intrinsic atomic orbitals) and frontier levels are ωB97M-V's in SMD. Atoms are numbered by their lines in that point's own structure, and angles are in degrees.", "free_energies": "A free energy adds to each method's energy the zero-point and thermal terms of a rigid rotor and harmonic oscillator, with Grimme's free-rotor entropy for soft modes, at 1 mol/L. Each state is the lowest arrangement that was found for it, with no symmetry number or entropy of conformers, so values are for one bond. Changes of conformer and of hydrogen bonds, the moves of protons away from an intermediate's centre or within the reactants' and products' complexes, and a metal's uptake of water are all taken to be fast.", "barriers_and_rates": "The barrier is the largest rise in free energy along the path, from the separate reactants, their complex, or any intermediate that is reached before that rise's top. B3LYP-D4, with estimated thermal terms, judges which minima off the path are so reached. But where such a minimum seemed deep enough to raise the barrier, and its way in lay within about 30 kJ/mol of that top, ωB97M-V at 25 °C settles it for all methods. Every method's barrier is along the path that is lowest by ωB97M-V, which needn't be its own lowest. Rates are Eyring's, with no tunnelling or recrossing. The continuum is that of pure water at 25 °C at every temperature, which is a rough stand-in for a hot or concentrated bath, and its own entropy is counted in the energy. Bringing molecules together costs a gas's entropy here, so a barrier from the separate reactants probably grows too fast with temperature, by roughly 15 kJ/mol in 100 K, and these rates give no reliable activation energy."}, "known_errors": "These calculations missed their check against measurements, in every method. On 31 measured rates of molecules in water, ωB97M-V's barriers are 13 kJ/mol (17%) off on average, which is over a hundredfold in rate. It orders 49 of 53 clearly different pairs of molecules' rates rightly, but its differences are about as far off as the measured ones are large. Against 19 etch rates of Si, Ge and their compounds, each taken as one site's barrier, it's 27 kJ/mol (30%) off, and orders only 16 of 21 clear pairs rightly, so it doesn't predict selectivities. Its 22 activation energies are 30 kJ/mol (51%) too low on average. No molecule tested an oxidation, fluoride's attack on Si, or any bond of Si or Ge but Si–O, and nothing tested HfO₂, ZrO₂, a low-k film or any III–V compound but AlN. For Si–N bonds, ωB97M-V's barriers are 38 kJ/mol (40%) too low on average against six etch rates of silicon nitride, and they wrongly make it faster than silica in dilute HF. Water's own path also runs in such a bath, so a barrier above water's doesn't mean that this etchant slows the step. In our own tests, three new searches in place of the one, with an earlier and less thorough way of following them up, moved 102 barriers by 4 kJ/mol (6%) on average, 13 of them by over 10, and by at most 26. Converging and vibrating the structures again in a triple-zeta basis on every atom moved 21 smaller cases' barriers by 1.2 kJ/mol (1.4%) on average, and by at most 4. The forces leave out the grid's response. Adding it, on a finer grid, moved 34 structures' free energies by 0.3 kJ/mol on average (0.4% of a typical barrier), and by at most 3.", "separate_reactants": {"about": "The zero of every level is the cluster alone at 1 mol/L, and the etchant together with its waters at 1 mol/L, each in the continuum. That leaves out the coming together of C₄H₁₂N⁺ and OH⁻ from a dilute bath, whose free energy is +6 kJ/mol by ωB97M-V at 1 mol/L, from three waters round each.", "cluster": {"centre": "Si2", "centre's_charge": 1.76, "centre's_neighbours": [{"atoms": "Si2–N1", "group": "NH₂, which leaves", "length_ang": 1.716, "bond_order": 0.82, "charge": -1.05, "hydrogen_bonds_accepted": 0}, {"atoms": "Si2–N3", "group": "NH(Si)", "length_ang": 1.729, "bond_order": 0.73, "charge": -1.2, "hydrogen_bonds_accepted": 0, "angle_from_the_leaving_atom": 116}, {"atoms": "Si2–N5", "group": "NH(Si)", "length_ang": 1.72, "bond_order": 0.76, "charge": -1.19, "hydrogen_bonds_accepted": 0, "angle_from_the_leaving_atom": 109}, {"atoms": "Si2–N7", "group": "NH(Si)", "length_ang": 1.724, "bond_order": 0.75, "charge": -1.2, "hydrogen_bonds_accepted": 0, "angle_from_the_leaving_atom": 110}], "highest_filled_eV": -9.426, "lowest_empty_eV": 0.859}, "etchant_with_its_waters": {"molecules": "C₄H₁₂N⁺ + OH⁻ + 3 H₂O", "highest_filled_eV": -9.823}}, "mechanism": "associative: the centre takes a new group, and the bond breaks afterwards", "lowest_path_found": [{"point": "the reactants' complex", "molecules": "Si₄H₁₄N₄ + C₄H₁₂N⁺ + OH⁻ + 3 H₂O", "free_energy_at_25_C_kJ_per_mol": {"ωB97M-V": 22.1, "PBE0-D3(BJ)": 17.3, "r²SCAN-D4": 17.5, "LC-ωPBE-D3(BJ)": 23.7, "ωB97M-V in C-PCM": 16.7}, "energy_without_thermal_terms_by_ωB97M-V_kJ_per_mol": -44.6, "centre": "Si3", "centre's_charge": 1.74, "centre's_neighbours": [{"atoms": "Si3–N8", "group": "NH₂, which leaves", "length_ang": 1.738, "bond_order": 0.75, "charge": -1.01, "hydrogen_bonds_accepted": 1}, {"atoms": "Si3–N2", "group": "NH(Si)", "length_ang": 1.71, "bond_order": 0.79, "charge": -1.21, "hydrogen_bonds_accepted": 0, "angle_from_the_leaving_atom": 109}, {"atoms": "Si3–N4", "group": "NH(Si)", "length_ang": 1.715, "bond_order": 0.78, "charge": -1.19, "hydrogen_bonds_accepted": 0, "angle_from_the_leaving_atom": 108}, {"atoms": "Si3–N6", "group": "NH(Si)", "length_ang": 1.728, "bond_order": 0.75, "charge": -1.18, "hydrogen_bonds_accepted": 0, "angle_from_the_leaving_atom": 109}]}, {"point": "saddle 1", "what": "Between the two ends of its descents, Si3–O15 forms.", "unstable_mode_per_cm": "120i", "that_mode_mostly_changes": ["Si3–O15"], "free_energy_at_25_C_kJ_per_mol": {"ωB97M-V": 49.2, "PBE0-D3(BJ)": 50.7, "r²SCAN-D4": 48.7, "LC-ωPBE-D3(BJ)": 50.9, "ωB97M-V in C-PCM": 53.0}, "energy_without_thermal_terms_by_ωB97M-V_kJ_per_mol": -25.5, "centre": "Si3", "centre's_charge": 1.71, "centre's_neighbours": [{"atoms": "Si3–N8", "group": "NH₂, which leaves", "length_ang": 1.747, "bond_order": 0.75, "charge": -1.0, "hydrogen_bonds_accepted": 1}, {"atoms": "Si3–N2", "group": "NH(Si)", "length_ang": 1.732, "bond_order": 0.75, "charge": -1.17, "hydrogen_bonds_accepted": 0, "angle_from_the_leaving_atom": 118}, {"atoms": "Si3–N4", "group": "NH(Si)", "length_ang": 1.726, "bond_order": 0.76, "charge": -1.17, "hydrogen_bonds_accepted": 0, "angle_from_the_leaving_atom": 115}, {"atoms": "Si3–N6", "group": "NH(Si)", "length_ang": 1.762, "bond_order": 0.69, "charge": -1.17, "hydrogen_bonds_accepted": 0, "angle_from_the_leaving_atom": 100}, {"atoms": "Si3–O15", "group": "OH", "length_ang": 2.554, "bond_order": 0.15, "charge": -0.92, "hydrogen_bonds_accepted": 2, "angle_from_the_leaving_atom": 80}]}, {"point": "intermediate 1", "what": "an adduct", "molecules": "Si₄H₁₅N₄O⁻ + C₄H₁₂N⁺ + 3 H₂O", "free_energy_at_25_C_kJ_per_mol": {"ωB97M-V": 18.8, "PBE0-D3(BJ)": 21.9, "r²SCAN-D4": 20.8, "LC-ωPBE-D3(BJ)": 21.2, "ωB97M-V in C-PCM": 16.1}, "energy_without_thermal_terms_by_ωB97M-V_kJ_per_mol": -64.1, "centre": "Si3", "centre's_charge": 1.68, "centre's_neighbours": [{"atoms": "Si3–N8", "group": "NH₂, which leaves", "length_ang": 1.784, "bond_order": 0.69, "charge": -0.98, "hydrogen_bonds_accepted": 1}, {"atoms": "Si3–N2", "group": "NH(Si)", "length_ang": 1.862, "bond_order": 0.56, "charge": -1.16, "hydrogen_bonds_accepted": 0, "angle_from_the_leaving_atom": 91}, {"atoms": "Si3–N4", "group": "NH(Si)", "length_ang": 1.759, "bond_order": 0.72, "charge": -1.16, "hydrogen_bonds_accepted": 0, "angle_from_the_leaving_atom": 119}, {"atoms": "Si3–N6", "group": "NH(Si)", "length_ang": 1.761, "bond_order": 0.72, "charge": -1.17, "hydrogen_bonds_accepted": 0, "angle_from_the_leaving_atom": 119}, {"atoms": "Si3–O15", "group": "OH", "length_ang": 1.862, "bond_order": 0.47, "charge": -0.86, "hydrogen_bonds_accepted": 2, "angle_from_the_leaving_atom": 89}]}, {"point": "saddle 2", "what": "Between the two ends of its descents, H30 moves from O16 to N8.", "unstable_mode_per_cm": "721i", "that_mode_mostly_changes": ["N8–H30", "O16–H30"], "free_energy_at_25_C_kJ_per_mol": {"ωB97M-V": 37.1, "PBE0-D3(BJ)": 36.0, "r²SCAN-D4": 30.9, "LC-ωPBE-D3(BJ)": 38.1, "ωB97M-V in C-PCM": 35.5}, "energy_without_thermal_terms_by_ωB97M-V_kJ_per_mol": -35.9, "centre": "Si3", "centre's_charge": 1.69, "centre's_neighbours": [{"atoms": "Si3–N8", "group": "NH₂, which leaves", "length_ang": 1.924, "bond_order": 0.52, "charge": -0.91, "hydrogen_bonds_accepted": 1}, {"atoms": "Si3–N2", "group": "NH(Si)", "length_ang": 1.761, "bond_order": 0.71, "charge": -1.17, "hydrogen_bonds_accepted": 0, "angle_from_the_leaving_atom": 89}, {"atoms": "Si3–N4", "group": "NH(Si)", "length_ang": 1.767, "bond_order": 0.71, "charge": -1.17, "hydrogen_bonds_accepted": 0, "angle_from_the_leaving_atom": 92}, {"atoms": "Si3–N6", "group": "NH(Si)", "length_ang": 1.852, "bond_order": 0.55, "charge": -1.17, "hydrogen_bonds_accepted": 0, "angle_from_the_leaving_atom": 177}, {"atoms": "Si3–O15", "group": "OH", "length_ang": 1.715, "bond_order": 0.65, "charge": -0.91, "hydrogen_bonds_accepted": 0, "angle_from_the_leaving_atom": 89}], "other_changing_bonds": [{"atoms": "N8–H30", "length_ang": 1.376, "bond_order": 0.38}, {"atoms": "O16–H30", "length_ang": 1.154, "bond_order": 0.49}]}, {"point": "intermediate 2", "what": "an adduct", "molecules": "Si₄H₁₆N₄O + C₄H₁₂N⁺ + OH⁻ + 2 H₂O", "free_energy_at_25_C_kJ_per_mol": {"ωB97M-V": 5.4, "PBE0-D3(BJ)": 8.9, "r²SCAN-D4": 1.5, "LC-ωPBE-D3(BJ)": 9.0, "ωB97M-V in C-PCM": 3.5}, "energy_without_thermal_terms_by_ωB97M-V_kJ_per_mol": -76.9, "centre": "Si3", "centre's_charge": 1.71, "centre's_neighbours": [{"atoms": "Si3–N8", "group": "NH₃, which leaves", "length_ang": 2.178, "bond_order": 0.32, "charge": -0.76, "hydrogen_bonds_accepted": 0}, {"atoms": "Si3–N2", "group": "NH(Si)", "length_ang": 1.746, "bond_order": 0.74, "charge": -1.17, "hydrogen_bonds_accepted": 0, "angle_from_the_leaving_atom": 85}, {"atoms": "Si3–N4", "group": "NH(Si)", "length_ang": 1.759, "bond_order": 0.71, "charge": -1.16, "hydrogen_bonds_accepted": 1, "angle_from_the_leaving_atom": 85}, {"atoms": "Si3–N6", "group": "NH(Si)", "length_ang": 1.798, "bond_order": 0.62, "charge": -1.17, "hydrogen_bonds_accepted": 0, "angle_from_the_leaving_atom": 178}, {"atoms": "Si3–O9", "group": "OH", "length_ang": 1.659, "bond_order": 0.73, "charge": -0.93, "hydrogen_bonds_accepted": 0, "angle_from_the_leaving_atom": 86}]}, {"point": "saddle 3", "what": "Between the two ends of its descents, Si3–N8 breaks.", "unstable_mode_per_cm": "101i", "that_mode_mostly_changes": ["Si3–N8"], "free_energy_at_25_C_kJ_per_mol": {"ωB97M-V": 6.0, "PBE0-D3(BJ)": 11.4, "r²SCAN-D4": 3.3, "LC-ωPBE-D3(BJ)": 11.9, "ωB97M-V in C-PCM": 3.0}, "energy_without_thermal_terms_by_ωB97M-V_kJ_per_mol": -73.1, "centre": "Si3", "centre's_charge": 1.72, "centre's_neighbours": [{"atoms": "Si3–N8", "group": "NH₃, which leaves", "length_ang": 2.435, "bond_order": 0.21, "charge": -0.8, "hydrogen_bonds_accepted": 0}, {"atoms": "Si3–N2", "group": "NH(Si)", "length_ang": 1.736, "bond_order": 0.75, "charge": -1.17, "hydrogen_bonds_accepted": 0, "angle_from_the_leaving_atom": 81}, {"atoms": "Si3–N4", "group": "NH(Si)", "length_ang": 1.749, "bond_order": 0.73, "charge": -1.16, "hydrogen_bonds_accepted": 1, "angle_from_the_leaving_atom": 81}, {"atoms": "Si3–N6", "group": "NH(Si)", "length_ang": 1.773, "bond_order": 0.65, "charge": -1.18, "hydrogen_bonds_accepted": 0, "angle_from_the_leaving_atom": 179}, {"atoms": "Si3–O9", "group": "OH", "length_ang": 1.644, "bond_order": 0.76, "charge": -0.93, "hydrogen_bonds_accepted": 0, "angle_from_the_leaving_atom": 83}]}, {"point": "the products' complex", "molecules": "Si₄H₁₂N₃O⁻ + C₄H₁₂N⁺ + NH₃ + 3 H₂O", "free_energy_at_25_C_kJ_per_mol": {"ωB97M-V": -59.7, "PBE0-D3(BJ)": -57.6, "r²SCAN-D4": -60.7, "LC-ωPBE-D3(BJ)": -56.9, "ωB97M-V in C-PCM": -58.8}, "energy_without_thermal_terms_by_ωB97M-V_kJ_per_mol": -123.7, "centre": "Si3", "centre's_charge": 1.74, "centre's_neighbours": [{"atoms": "Si3–N8", "group": "NH₃, which leaves", "length_ang": 4.395, "bond_order": 0, "charge": -0.85, "hydrogen_bonds_accepted": 1}, {"atoms": "Si3–N2", "group": "NH(Si)", "length_ang": 1.736, "bond_order": 0.71, "charge": -1.19, "hydrogen_bonds_accepted": 0}, {"atoms": "Si3–N4", "group": "NH(Si)", "length_ang": 1.736, "bond_order": 0.72, "charge": -1.19, "hydrogen_bonds_accepted": 0}, {"atoms": "Si3–N6", "group": "NH(Si)", "length_ang": 1.738, "bond_order": 0.71, "charge": -1.19, "hydrogen_bonds_accepted": 0}, {"atoms": "Si3–O9", "group": "O", "length_ang": 1.6, "bond_order": 0.93, "charge": -1.03, "hydrogen_bonds_accepted": 3}], "imaginary_modes_counted_as_real_per_cm": ["94i"]}], "barrier": {"at_25_C_kJ_per_mol": {"ωB97M-V": 49.2, "PBE0-D3(BJ)": 50.7, "r²SCAN-D4": 48.7, "LC-ωPBE-D3(BJ)": 50.9}, "range_over_the_methods_kJ_per_mol": 4.3, "that_range_as_percent_of_ωB97M-V's_barrier": 9, "by_ωB97M-V_it_runs": "from the separate reactants to saddle 1", "its_parts_by_ωB97M-V_kJ_per_mol": {"energy_in_a_vacuum": -47.9, "the_continuum": 22.5, "zero_point_energy": 12.9, "thermal_enthalpy": -3.1, "minus_T_times_entropy": 64.9}, "the_same_rise_by_the_structures'_B3LYP-D4_kJ_per_mol": 58.6}, "rates": [{"celsius": 25, "barrier_by_ωB97M-V_kJ_per_mol": 49.2, "log10_of_the_rate_per_second_with_1_mol_per_L_of_etchant_with_its_parts_together": {"ωB97M-V": 4.2, "PBE0-D3(BJ)": 3.9, "r²SCAN-D4": 4.3, "LC-ωPBE-D3(BJ)": 3.9, "ωB97M-V in C-PCM": 3.5}}, {"celsius": 80, "barrier_by_ωB97M-V_kJ_per_mol": 61.2, "log10_of_the_rate_per_second_with_1_mol_per_L_of_etchant_with_its_parts_together": {"ωB97M-V": 3.8, "PBE0-D3(BJ)": 3.6, "r²SCAN-D4": 3.9, "LC-ωPBE-D3(BJ)": 3.6, "ωB97M-V in C-PCM": 3.2}}], "net_reaction": {"about": "That bond's reaction with the neutral reagent, between separate molecules in the continuum with no explicit water, each at 1 mol/L but for water, which is pure. Against eight measured equilibria, ωB97M-V's net reactions are 28 kJ/mol (109%) too favourable for the four in which HF replaces a borate's OH, and 6 (47%) off on average for the rest.", "smiles": "N[Si](N[SiH3])(N[SiH3])N[SiH3] + O >> N + O[Si](N[SiH3])(N[SiH3])N[SiH3]", "free_energy_at_25_C_kJ_per_mol": {"ωB97M-V": -50.5, "PBE0-D3(BJ)": -47.7, "r²SCAN-D4": -52.7, "LC-ωPBE-D3(BJ)": -47.5, "CCSD(T)": -50.1, "ωB97M-V in C-PCM": -55.2}, "energy_without_thermal_terms_by_ωB97M-V_kJ_per_mol": -41.2}, "starts_in_the_search": 8880, "series": ["Si–NH₂, with NH₂ or NHSiH₃ on the centre, in which what changes is the number of NHSiH₃ groups on the centre", "Si(NHSiH₃)₃–NH₂ with each etchant"], "structures_ang": {"the separate cluster": ["N -1.683 1.967 0.838", "Si -0.598 0.756 0.290", "N 0.693 1.296 -0.725", "Si 1.184 0.576 -2.216", "N 0.126 0.011 1.661", "Si 1.791 -0.418 1.836", "N -1.451 -0.433 -0.621", "Si -1.485 -2.130 -0.303", "H -1.323 2.717 1.427", "H -2.371 2.342 0.186", "H 1.184 2.150 -0.459", "H 2.419 1.266 -2.667", "H 1.474 -0.873 -2.068", "H 0.166 0.707 -3.294", "H -0.473 -0.176 2.466", "H 2.691 0.764 1.925", "H 2.274 -1.250 0.705", "H 1.926 -1.196 3.094", "H -2.026 -0.116 -1.403", "H -2.265 -2.776 -1.390", "H -2.129 -2.464 0.996", "H -0.123 -2.722 -0.276"], "the reactants' complex": ["Si 0.740 -0.358 2.877", "N -0.049 0.321 1.511", "Si 0.478 1.662 0.589", "N -0.094 1.603 -1.027", "Si 0.831 1.835 -2.458", "N 2.205 1.683 0.553", "Si 3.266 2.951 1.049", "N -0.098 3.129 1.322", "O -2.654 -0.718 0.928", "C -0.467 -1.915 -2.015", "N 0.502 -2.788 -1.276", "C 1.002 -3.865 -2.189", "C 1.656 -1.959 -0.797", "C -0.187 -3.409 -0.098", "O -3.060 1.009 -0.886", "O -3.520 0.901 2.825", "O -2.946 3.055 0.997", "H 1.256 0.694 3.795", "H 1.905 -1.216 2.523", "H -0.230 -1.205 3.617", "H -0.968 -0.105 1.269", "H -1.097 1.434 -1.158", "H 1.507 3.161 -2.497", "H 1.895 0.813 -2.640", "H -0.096 1.750 -3.616", "H 2.667 0.833 0.227", "H 3.191 3.226 2.509", "H 2.962 4.230 0.355", "H 4.654 2.542 0.718", "H 0.122 4.010 0.857", "H 0.035 3.239 2.328", "H -2.945 0.241 -0.192", "H -0.807 -1.123 -1.340", "H -1.312 -2.532 -2.341", "H 0.047 -1.483 -2.881", "H 1.703 -4.497 -1.631", "H 0.145 -4.456 -2.533", "H 1.507 -3.392 -3.039", "H 2.357 -2.614 -0.267", "H 1.267 -1.189 -0.124", "H 2.140 -1.500 -1.667", "H 0.538 -4.030 0.442", "H -1.018 -4.022 -0.465", "H -0.562 -2.607 0.548", "H -3.235 0.203 2.158", "H -3.893 0.839 -1.348", "H -3.372 1.735 2.333", "H -2.949 -1.623 0.760", "H -3.051 2.396 0.270", "H -1.965 3.112 1.125"], "saddle 1": ["Si 3.011 -0.995 -0.235", "N 1.421 -1.190 0.392", "Si 0.013 -1.578 -0.540", "N -1.390 -0.624 -0.224", "Si -2.266 0.292 -1.386", "N 0.490 -1.007 -2.136", "Si 0.416 -1.763 -3.678", "N -0.288 -3.259 -0.907", "O -3.190 -3.218 1.476", "C 1.143 2.887 -0.581", "N 0.829 3.105 0.868", "C 1.005 4.555 1.206", "C -0.587 2.695 1.139", "C 1.755 2.278 1.707", "O -0.765 -2.410 1.746", "O -0.582 -0.376 3.331", "O -3.084 -3.631 -1.292", "H 3.944 -0.913 0.920", "H 3.453 -2.124 -1.101", "H 3.175 0.246 -1.037", "H 1.336 -1.323 1.397", "H -1.833 -0.748 0.683", "H -2.738 -0.500 -2.553", "H -1.495 1.438 -1.934", "H -3.465 0.845 -0.699", "H 0.804 -0.038 -2.174", "H 1.166 -3.050 -3.703", "H -0.968 -2.082 -4.124", "H 1.023 -0.848 -4.678", "H 0.397 -3.703 -1.519", "H -0.400 -3.846 -0.082", "H -2.216 -2.897 1.605", "H 0.456 3.495 -1.181", "H 1.009 1.825 -0.808", "H 2.181 3.189 -0.761", "H 2.046 4.835 1.007", "H 0.767 4.696 2.267", "H 0.324 5.143 0.580", "H -0.799 2.858 2.202", "H -1.252 3.307 0.518", "H -0.694 1.634 0.885", "H 1.604 1.224 1.447", "H 2.787 2.582 1.493", "H 1.516 2.450 2.763", "H -0.127 0.305 2.816", "H -0.196 -3.119 2.077", "H -0.638 -1.182 2.702", "H -3.743 -2.486 1.786", "H -3.256 -3.483 -0.333", "H -2.104 -3.491 -1.343"], "intermediate 1": ["Si 2.476 2.972 0.995", "N 1.476 1.617 0.726", "Si -0.361 1.325 0.808", "N -0.433 1.011 -0.921", "Si 0.757 1.380 -2.096", "N -0.147 0.015 1.966", "Si 1.228 -0.231 2.962", "N -0.638 2.981 1.411", "O -3.325 -1.092 -0.345", "C -0.317 -2.532 -1.970", "N 0.407 -3.180 -0.828", "C 0.881 -4.539 -1.242", "C 1.582 -2.333 -0.442", "C -0.519 -3.307 0.344", "O -2.203 1.047 0.807", "O -1.003 4.615 -0.773", "O -3.348 2.937 -0.823", "H 2.248 3.597 2.332", "H 2.304 4.086 0.017", "H 3.905 2.557 0.933", "H 2.008 0.804 0.418", "H -1.339 0.745 -1.301", "H 1.173 2.811 -2.143", "H 2.004 0.574 -2.013", "H 0.153 1.077 -3.427", "H -0.969 -0.533 2.210", "H 1.657 0.961 3.744", "H 2.438 -0.741 2.260", "H 0.855 -1.281 3.958", "H -1.554 3.151 1.822", "H 0.056 3.357 2.057", "H -4.150 -0.754 -0.722", "H -0.641 -1.536 -1.651", "H -1.181 -3.153 -2.232", "H 0.373 -2.455 -2.819", "H 1.408 -4.996 -0.397", "H 0.008 -5.142 -1.521", "H 1.557 -4.426 -2.098", "H 2.244 -2.238 -1.309", "H 2.104 -2.820 0.390", "H 1.209 -1.351 -0.132", "H -1.378 -3.919 0.044", "H -0.844 -2.303 0.638", "H 0.026 -3.785 1.166", "H -0.345 4.374 -1.443", "H -2.586 1.104 1.693", "H -0.779 4.037 0.023", "H -2.899 -0.297 0.084", "H -2.969 2.241 -0.227", "H -2.608 3.568 -0.932"], "saddle 2": ["Si 0.786 -1.573 -2.130", "N -0.121 -1.261 -0.711", "Si -1.602 -0.314 -0.596", "N -1.614 1.319 0.079", "Si -1.854 2.772 -0.803", "N -1.367 0.361 -2.305", "Si -2.357 0.139 -3.674", "N -1.924 -1.088 1.135", "O -0.066 -4.611 0.542", "C 3.706 2.144 1.442", "N 2.263 1.837 1.179", "C 1.896 0.545 1.845", "C 2.037 1.714 -0.299", "C 1.410 2.941 1.726", "O -3.089 -0.969 -1.141", "O -2.457 -3.550 0.903", "O 1.426 -2.936 2.142", "H 1.468 -0.388 -2.720", "H 1.873 -2.522 -1.743", "H 0.036 -2.228 -3.237", "H 0.170 -1.800 0.102", "H -1.664 1.414 1.092", "H -2.007 3.862 0.209", "H -3.079 2.812 -1.646", "H -0.716 3.181 -1.671", "H -0.531 0.914 -2.477", "H -3.731 0.709 -3.554", "H -1.721 0.835 -4.835", "H -2.544 -1.280 -4.094", "H -2.212 -2.432 1.050", "H -2.707 -0.636 1.613", "H -0.076 -5.519 0.878", "H 4.315 1.328 1.035", "H 3.853 2.228 2.525", "H 3.956 3.090 0.947", "H 2.069 0.647 2.923", "H 2.522 -0.252 1.429", "H 0.840 0.339 1.642", "H 0.984 1.467 -0.465", "H 2.291 2.671 -0.770", "H 2.681 0.915 -0.682", "H 0.360 2.695 1.533", "H 1.592 3.021 2.804", "H 1.682 3.875 1.221", "H -3.503 -1.594 -0.531", "H 0.829 -2.198 2.335", "H -2.865 -3.847 1.729", "H -1.001 -4.263 0.688", "H 0.891 -3.545 1.575", "H -1.126 -0.970 1.765"], "intermediate 2": ["Si -1.340 2.147 2.615", "N -0.135 2.178 1.385", "Si -0.385 1.772 -0.295", "N -0.319 3.030 -1.522", "Si -1.710 3.743 -2.259", "N -2.178 1.685 -0.188", "Si -3.127 0.322 -0.602", "N 1.789 1.817 -0.414", "O -0.261 0.196 -0.799", "C 2.092 -1.903 1.178", "N 0.835 -2.515 1.720", "C -0.036 -1.437 2.294", "C 0.100 -3.209 0.613", "C 1.180 -3.504 2.791", "O 0.895 1.398 -3.820", "O 0.860 -3.141 -2.883", "O 1.595 -0.702 -2.377", "H -2.001 0.829 2.802", "H -2.423 3.152 2.432", "H -0.651 2.479 3.894", "H 0.801 2.398 1.720", "H 0.537 3.574 -1.626", "H -1.206 4.787 -3.195", "H -2.642 4.423 -1.319", "H -2.503 2.774 -3.056", "H -2.701 2.491 0.146", "H -4.559 0.682 -0.383", "H -2.863 -0.888 0.224", "H -3.008 -0.101 -2.025", "H 2.209 2.722 -0.188", "H 2.111 1.560 -1.351", "H 0.521 -0.135 -1.353", "H 1.821 -1.193 0.390", "H 2.609 -1.389 1.998", "H 2.720 -2.703 0.770", "H 0.513 -0.940 3.103", "H -0.269 -0.725 1.497", "H -0.952 -1.899 2.679", "H 0.751 -3.986 0.196", "H -0.811 -3.655 1.029", "H -0.153 -2.469 -0.153", "H 1.719 -2.979 3.589", "H 1.811 -4.286 2.353", "H 0.250 -3.935 3.179", "H 0.441 1.938 -3.144", "H 2.197 1.132 0.227", "H 1.172 -2.187 -2.696", "H 0.996 -3.265 -3.833", "H 2.500 -0.672 -2.038", "H 1.206 0.589 -3.304"], "saddle 3": ["Si -1.055 2.072 2.807", "N -0.365 2.198 1.233", "Si -1.023 1.505 -0.216", "N -1.588 2.588 -1.469", "Si -3.259 2.870 -1.819", "N -2.582 0.964 0.431", "Si -3.179 -0.643 0.373", "N 1.136 2.205 -1.098", "O -0.512 0.016 -0.687", "C 2.714 -1.010 0.650", "N 1.944 -1.963 1.514", "C 2.884 -2.663 2.447", "C 0.922 -1.202 2.305", "C 1.250 -2.973 0.649", "O -0.630 1.100 -3.950", "O 0.831 -3.173 -2.888", "O 0.974 -0.585 -2.697", "H -1.230 0.676 3.286", "H -2.381 2.737 2.933", "H -0.121 2.755 3.744", "H 0.523 2.690 1.191", "H -0.955 3.318 -1.791", "H -3.305 3.889 -2.903", "H -4.053 3.403 -0.679", "H -3.944 1.648 -2.309", "H -3.200 1.641 0.877", "H -4.530 -0.646 1.003", "H -2.347 -1.626 1.120", "H -3.338 -1.176 -1.007", "H 1.335 3.207 -1.060", "H 1.216 1.919 -2.075", "H 0.138 -0.159 -1.455", "H 3.200 -0.271 1.297", "H 3.462 -1.578 0.086", "H 2.012 -0.520 -0.032", "H 3.619 -3.216 1.850", "H 3.384 -1.910 3.067", "H 2.305 -3.351 3.074", "H 0.255 -0.694 1.602", "H 0.362 -1.911 2.925", "H 1.444 -0.471 2.934", "H 2.007 -3.512 0.068", "H 0.561 -2.444 -0.017", "H 0.700 -3.666 1.297", "H -1.007 1.579 -3.185", "H 1.891 1.734 -0.596", "H 0.907 -2.157 -2.833", "H 0.718 -3.364 -3.830", "H 1.891 -0.283 -2.644", "H 0.017 0.456 -3.523"], "the products' complex": ["Si 2.716 0.141 0.777", "N 1.491 0.053 -0.425", "Si 0.538 -1.329 -0.864", "N 0.840 -2.536 0.347", "Si 1.825 -3.935 0.161", "N 1.268 -1.949 -2.315", "Si 2.683 -1.337 -3.078", "N 1.102 2.751 -2.396", "O -1.011 -0.967 -1.039", "C -2.830 1.704 1.634", "N -1.513 1.646 2.348", "C -1.670 2.191 3.735", "C -1.050 0.222 2.418", "C -0.504 2.465 1.601", "O -1.447 1.537 -1.972", "O -2.912 -2.010 0.460", "O -2.232 -1.989 -3.162", "H 3.756 -0.903 0.596", "H 3.365 1.476 0.676", "H 2.210 -0.002 2.170", "H 1.225 0.938 -0.855", "H 0.342 -2.453 1.233", "H 1.299 -4.907 -0.838", "H 1.884 -4.630 1.475", "H 3.214 -3.608 -0.254", "H 0.757 -2.665 -2.832", "H 3.870 -1.356 -2.185", "H 2.974 -2.197 -4.257", "H 2.543 0.063 -3.570", "H 1.750 2.154 -2.917", "H 0.881 3.541 -3.006", "H 1.630 3.137 -1.609", "H -2.695 1.301 0.624", "H -3.555 1.101 2.193", "H -3.155 2.751 1.588", "H -2.011 3.231 3.664", "H -2.410 1.581 4.267", "H -0.699 2.140 4.240", "H -0.084 0.195 2.934", "H -1.798 -0.360 2.968", "H -0.948 -0.156 1.396", "H -0.858 3.502 1.562", "H -0.403 2.056 0.590", "H 0.453 2.407 2.133", "H -1.286 0.622 -1.616", "H -0.546 1.934 -2.078", "H -2.173 -1.623 -0.103", "H -3.331 -2.672 -0.108", "H -1.751 -1.659 -3.936", "H -1.745 -1.598 -2.376"]}, "run_times": ["search by a learned potential (OrbMol-v2) plus a model of solvation (50 atoms): 1,417 s on 32 vCPUs (Intel Xeon).", "convergence of saddles, with the descents to their ends, by B3LYP-D4 in C-PCM water, in PySCF, 4 runs (50 atoms): 2,826 to 5,265 s each on 16 vCPUs (AMD EPYC, Intel Xeon).", "relaxation of the lowest candidates by B3LYP-D4 in C-PCM water, in PySCF, 6 runs (50 atoms): 107 to 2,353 s each on 16 vCPUs (AMD EPYC, Intel Xeon).", "vibrations by B3LYP-D4 in C-PCM water, in PySCF, 21 runs (50 atoms): 1,001 to 2,392 s each on 32 vCPUs (AMD EPYC, Intel Xeon).", "def2-TZVPD single points in PySCF, in four functionals in SMD water, and in ωB97M-V also in C-PCM and a vacuum, 9 runs (50 atoms): 1,262 to 1,836 s each on 16 vCPUs (AMD EPYC).", "search by a learned potential (OrbMol-v2) plus a model of solvation, 3 runs (21 to 28 atoms): 337 to 2,044 s each on 16 vCPUs (AMD EPYC).", "relaxation of the lowest candidates by B3LYP-D4 in C-PCM water, in PySCF, 3 runs (21 to 28 atoms): 268 to 419 s each on 8 vCPUs (AMD EPYC).", "vibrations by B3LYP-D4 in C-PCM water, in PySCF, 3 runs (21 to 28 atoms): 444 to 659 s each on 16 vCPUs (AMD EPYC).", "search by a learned potential (OrbMol-v2) plus a model of solvation, 2 runs (3 to 4 atoms): 10 to 14 s each on 4 vCPUs (AMD EPYC).", "relaxation of the lowest candidates by B3LYP-D4 in C-PCM water, in PySCF, 2 runs (3 to 4 atoms): 17 to 19 s each on 4 vCPUs (AMD EPYC, Intel Xeon).", "vibrations by B3LYP-D4 in C-PCM water, in PySCF, 2 runs (3 to 4 atoms): 7 to 12 s each on 4 vCPUs (AMD EPYC).", "def2-TZVPD single points in PySCF, in four functionals in SMD water, and in ωB97M-V also in C-PCM and a vacuum, 5 runs (3 to 28 atoms): 14 to 758 s each on 4 vCPUs (AMD EPYC)."]}